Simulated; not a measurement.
{"formula": "KBe2AlF8", "space_group": "R-3m", "property": "relaxed structure and formation energy", "method": {"name": "r²SCAN", "program": "dft", "known_error": "On oxides and halides in our tests, it missed measured formation enthalpies by 0.07 eV per atom and volumes by 1% on average. Its competing phases and elements may have used any of our builds. Put on one zero, their energies agreed within 0.13 meV per atom in nine of ten, but about one magnetic run in fifty ended in another state."}, "notes": ["A learned potential took the relaxation's first steps, and DFT finished it. No distortion of lower symmetry was looked for, except any that an order of spins or orbitals brings, so the crystal may be unstable against one.", "The hull is built from a list of measured and predicted phases of these elements, in the same method. Most of those were relaxed by a learned potential and then loosely by DFT, which in a few left the potential's cell as it was.", "A label such as F1 counts that element's sites, in the structure's order.", "The formation energy is relative to bcc K, hcp Be, fcc Al and F₂ molecules.", "Our list of phases has no other structure of this formula, so none was compared.", "The gap of a halide in r²SCAN is typically 25 to 35% too narrow, by our tests."], "structure": {"cell": {"a": 5.012, "c": 22.678}, "sites": [["K", "3a", 0, 0, 0], ["Be", "6c", 0, 0, 0.2391], ["Al", "3b", 0, 0, 0.5], ["F", "6c", 0, 0, 0.3044], ["F", "18h", 0.1666, 0.8334, 0.4534]], "relaxed_in": "r²SCAN", "before_relaxation": {"source": "a calculated one from the Alexandria database", "space_group": "R-3m", "cell": {"a": 5.07, "c": 22.923}, "sites": [["K", "3a", 0, 0, 0], ["Be", "6c", 0, 0, 0.239], ["Al", "3b", 0, 0, 0.5], ["F", "6c", 0, 0, 0.304], ["F", "18h", 0.1666, 0.8334, 0.4533]]}}, "values": {"formation_energy_eV_per_atom": -3.54, "energy_above_hull_meV_per_atom": 38, "cohesive_energy_eV_per_atom": 5.13, "band_gap_eV": 7.62, "gap_is_direct": false, "least_direct_gap_eV": 7.73, "density_g_per_cm3": 2.38, "volume_Å3_per_atom": 13.71, "magnetic_order": "none", "dimensions_of_bonding": 3, "is_polar": false, "nearest_neighbours_Å": {"Be–F": 1.48, "Al–F": 1.79, "K–F": 2.97}, "neighbours": {"K": "6 F at 2.97 Å", "Be": "4 F (1 at 1.48 and 3 at 1.56 Å) [BeF₄ tetrahedron]", "Al": "6 F at 1.79 Å [AlF₆ octahedron]", "F1": "1 Be at 1.48 Å and 3 K at 2.97 Å", "F2": "1 Be at 1.56 Å and 1 Al at 1.79 Å"}, "shortest_distances_of_other_pairs_Å": {"Be–Al": 3.33, "K–Be": 3.6}, "lowest_mixture_of_other_formulas": [{"formula": "BeF2", "space_group": "P3_121", "share_of_atoms": 0.5, "formation_energy_eV_per_atom": -3.503, "structure_is_from": "the Materials Project"}, {"formula": "KAlF4", "space_group": "P2_1/m", "share_of_atoms": 0.5, "formation_energy_eV_per_atom": -3.653, "structure_is_from": "the Materials Project"}], "energy_above_that_mixture_meV_per_atom": 38}, "notes_on_the_results": {"notes": ["Through its 4 F, Be shares corners with 3 Al. Through its 6 F, Al shares corners with 6 Be. That count leaves out K.", "No moments survive from a start with parallel spins.", "The band gap is indirect, from the zone-boundary point k = (0, 0, 1.5) to Γ. The least direct gap lies at Γ. Here k is in the reciprocal axes of the conventional cell."]}, "run_times": {"relaxation_and_ground_state": ["The learned potential PET-MAD, first guess at the structure, which DFT may not use (12 atoms): 9 s on 4 vCPUs (AMD EPYC).", "r²SCAN single point, 2 runs (12 atoms): 6 s (256 k-points) and 8 s (64 k-points, spin-polarised) on 4 vCPUs.", "r²SCAN relaxation (12 atoms, 64 k-points, 6 steps): 8 s on 4 vCPUs (AMD EPYC).", "r²SCAN single point with band energies, 2 runs (12 atoms, 64 k-points): 6 s (bands at 50 k-points) and 8 s (bands at 25 k-points) on 4 vCPUs.", "Together these used 3.0 vCPU-minutes."]}}